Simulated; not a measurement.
{"formula": "MoS2", "space_group": "P6_3/mmc", "property": "effective masses", "method": {"name": "r²SCAN+rVV10 without spin–orbit coupling or phonons, as the bare bands' conductivity masses, averaged over each edge's carriers at 300 K", "program": "The DFT code and BoltzTraP2 26.3.1", "known_error": "In our tests against HSE06 with spin–orbit coupling, r²SCAN's mean masses were 8% off for the electrons of 12 semiconductors and 13% off for the holes of nine, which were mostly too light."}, "notes": ["A carrier's mass is the harmonic mean over directions.", "The distance to the next band is the least at one k-point, among the states within 0.1 eV of the edge.", "The remaining notes are on the crystal's structure and ground state.", "A crystal with this formula and space group has been made, but this one began from another, predicted structure, and needn't have the same arrangement of atoms.", "The gap in r²SCAN+rVV10 is typically 20 to 30% too narrow, by our tests."], "values": {"electron_mass_mₑ": 0.72, "electron_masses_by_direction_mₑ": {"in the ab plane": 0.5, "along c": 7.9}, "electron_density_of_states_mass_mₑ": 3.4, "effective_density_of_conduction_states_at_300_K_per_cm3": 1.6e+20, "conduction_bottom_at": "H", "distance_to_the_next_conduction_band_eV": 0.0, "hole_mass_mₑ": 1.0, "hole_masses_by_direction_mₑ": {"in the ab plane": 1.2, "along c": 0.73}, "hole_density_of_states_mass_mₑ": 1.0, "effective_density_of_valence_states_at_300_K_per_cm3": 2.6e+19, "valence_top_at": "Γ", "distance_to_the_next_valence_band_eV": 0.46}, "measured": ["Measured on MoS2 (P63/mmc): electron mass 0.85 m_e (approximate, electron-doped surface layer, density of order 1e13 cm-2, ARPES).", "Measured: hole mass 0.8 m_e (2H, in the basal plane, 20 K, ARPES)."], "structure": {"cell": {"a": 3.171, "c": 13.567}, "sites": [["Mo", "2c", "1/3", "2/3", 0.25], ["S", "4e", 0, 0, 0.1353]], "relaxed_in": "r²SCAN+rVV10", "starting_structure": "a calculated one from the Alexandria database"}, "ground_state": {"method": "r²SCAN+rVV10", "program": "dft", "energy_above_hull_meV_per_atom": 24, "magnetic_order": "none"}, "notes_on_the_results": {"notes": ["Two bands meet at the conduction bottom.", "The remaining notes are on the crystal's structure and ground state.", "The crystal lies 24 meV per atom above another structure of this formula, a measured one (COD 1531960) in space group P6_3/mmc too but with its atoms arranged differently."]}, "run_times": {"this_property": ["r²SCAN+rVV10 single point with band energies, 4 runs (6 atoms, 98 k-points): from 5 s (bands at 1 k-point) to 10 s (bands at 215 k-points) on 4 vCPUs (AMD EPYC), summing to 27 s.", "r²SCAN+rVV10 single point with band energies, 3 runs (6 atoms, 98 k-points): from 4 s (bands at 246 k-points) to 5 s (bands at 320 k-points) on 16 vCPUs (AMD EPYC), summing to 13 s.", "BoltzTraP2, band interpolation and Boltzmann transport (6 atoms, 4 bands, 535 irreducible k-points): 34 s on 4 vCPUs (AMD EPYC).", "Together these used 7.5 vCPU-minutes."]}}